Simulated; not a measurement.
{"material": "amorphous SiO₂/largely crystalline HfO₂ with an oxide layer of 75% Sr and 25% Al", "family": "dipole layers between amorphous silica and largely crystalline hafnia", "design": {"dopant": "Al", "codopant": "Sr", "share": 75}, "added_cations_1e14_per_cm2": {"Al": 1.81, "Sr": 5.44}, "method": "Learned potentials made this structure. NEP89 quenched the two films, and PET-MAD relaxed them, and then, with every mass set to 25 u, melted the middle of the stack at 5000 K, held it at 3200 K for 4.5 ps, cooled it to 1400 K in 9 ps and then to 100 K, and relaxed it. r²SCAN at 500 eV (PAW, Γ point, dipole correction) then relaxed it for up to 12 steps, towards 0.12 eV/Å. Atoms tagged 0 stayed where the potentials put them, and those tagged 2 moved as one body. The undoped stacks' and crystalline oxides' values were calculated beforehand in the DFT code, with the same PAW files. A threshold shift is the vacuum step of a blank, which is the same stack with a layer of HfO₂, less this stack's.", "check_against_measurements": "This method missed its check: for six elements, differences between mean shifts were 0.32 V off, where 0.25 was allowed and predicting no change gives 0.44. That supports a large change's direction, and not its size. The other quantities are unchecked. Measured with Al alone, in other stacks: +40 mV for each 10¹⁴/cm² (Suarez-Segovia et al., IEEE Electron Device Letters), and +0.12 V for 0.56 nm of its oxide (Zheng et al., IEEE Transactions on Electron Devices, 2022). Measured with Sr alone, in other stacks: the most negative of five caps of unknown dose (Kirsch et al., Applied Physics Letters, 2008), whose shifts were 0.25 to 0.6 V in size (Sivasubramani et al., VLSI Symposium 2007).", "limits": "There is no silicon channel, gate metal or fixed charge, and the layer was put at the interface by hand. The potentials have no explicit long-range electrostatics. PET-MAD's energies favour large dipoles more than r²SCAN's do, so it probably exaggerates differences between layers. The slab's free faces can set its gap. The melt's height is fixed by an assumed volume for each oxide, which the added thickness mostly repeats.", "note": "This is one small glass. Its step scatters from glass to glass by 0.6 to 1.2 V, depending on the layer, so only the mean of many is a prediction. A state's shares are as the DFT code divides it among the atoms, and another division would give other shares.", "zero_of_the_shifts": "The blank only adds HfO₂ to HfO₂, which should shift nothing, yet its vacuum step lies 0.26 ± 0.05 V from that of the stack with no layer, for an unknown cause. So the zero of these shifts is unsure by about that much, and those from the blank were mostly more negative than the measured ones.", "threshold_shift_of_all_cells_V": {"mean": -0.864, "standard_error": 0.083, "cells": 128, "mean_from_the_stack_with_no_layer": -0.599}, "r2SCAN": {"vacuum_step_hafnia_less_silica_eV": -0.385, "slab_gap_eV": 3.793, "highest_filled_state_shares": {"O": 0.95, "Si": 0.0, "Hf": 0.05, "Al": 0.0, "Sr": 0.0}, "lowest_empty_state_shares": {"O": 0.4, "Si": 0.0, "Hf": 0.59, "Al": 0.0, "Sr": 0.01}, "threshold_shift_V": -1.237, "largest_force_left_eV_per_angstrom": 0.17, "dopants": {"Al": {"effective_coordination_number": 3.94, "oxygen_bond_angstrom": 1.762, "share_of_its_oxygens_on_Si": 0.5, "share_of_its_oxygens_on_Hf": 0.38}, "Sr": {"effective_coordination_number": 4.95, "oxygen_bond_angstrom": 2.53, "share_of_its_oxygens_on_Si": 0.44, "share_of_its_oxygens_on_Hf": 0.56}}, "Si_O_Si_bridges": 42, "oxygens_on_one_Si": 12, "O_O_bonds": 0}, "structure_from_the_learned_potentials": {"cell_angstrom": [10.5, 10.5, 29.0], "elements": "O Si O Si O O O Si Si Si Si O O O O O O O Si O O O O O O O O Si Si O O O Si Si Si Si O O O O O Si O Si Si O O Si O O O Si Si Si O O Si O O O O O O O O O O Si Si O O Si O O O O Hf O Hf O Hf O O O O O O O Hf O O O O Hf O Hf Hf Hf Hf Hf O O O O O O O O Hf Hf O O O O O O O O Hf Hf O O Hf O Hf O O Hf O Hf O Hf O O Hf O Hf O Hf Hf O Hf O O O Al O O O Sr Sr O O O Al Sr O Sr Sr O Sr", "tags": "11100011011101111000110011011101001011001111000111100000000100000100000112211211111112122112122122112222121111211122211212222222211211212212112211111111111111111", "positions_angstrom": [[8.455, 4.422, 12.144], [3.936, 2.854, 11.88], [6.469, 2.79, 9.597], [8.991, 2.382, 6.404], [5.299, 9.043, 7.303], [9.316, 6.219, 5.318], [10.097, 9.99, 11.749], [8.96, 0.706, 11.634], [4.609, 7.704, 7.886], [2.096, 5.047, 11.385], [8.32, 7.461, 14.025], [1.703, 0.23, 10.36], [9.418, 9.768, 7.665], [9.011, 1.156, 15.013], [6.985, 5.413, 9.756], [1.978, 8.444, 11.345], [4.534, 4.968, 9.454], [3.86, 3.095, 8.191], [1.38, 1.75, 6.763], [6.755, 5.609, 5.31], [2.741, 3.877, 12.284], [4.291, 7.782, 9.509], [10.026, 8.776, 5.317], [5.055, 3.831, 6.051], [5.312, 3.783, 11.548], [8.666, 1.142, 10.036], [8.08, 2.36, 7.758], [3.527, 7.841, 11.04], [9.484, 5.513, 11.75], [9.232, 6.861, 12.712], [10.437, 7.407, 7.515], [7.93, 6.448, 15.254], [5.292, 5.45, 5.984], [2.692, 6.386, 6.335], [2.75, 1.059, 9.482], [8.342, 5.941, 8.944], [3.126, 6.304, 11.474], [9.492, 5.779, 10.076], [0.071, 2.704, 6.676], [8.96, 0.892, 5.699], [1.986, 4.497, 9.848], [2.183, 10.448, 15.001], [0.649, 5.42, 11.997], [0.842, 9.489, 10.843], [9.948, 10.167, 6.167], [8.339, 5.241, 7.503], [8.464, 3.611, 5.485], [7.479, 1.631, 9.046], [7.498, 0.278, 12.134], [4.289, 1.916, 13.099], [1.218, 10.116, 16.313], [4.161, 2.634, 6.669], [5.199, 0.071, 7.818], [8.218, 5.172, 5.884], [0.951, 0.298, 6.164], [2.693, 2.35, 5.997], [10.4, 7.28, 5.885], [2.547, 5.174, 7.428], [3.906, 0.121, 8.796], [0.011, 8.622, 9.765], [8.208, 7.57, 8.784], [5.4, 6.366, 7.351], [3.919, 6.022, 5.3], [6.625, 0.3, 8.525], [1.715, 1.569, 8.326], [3.469, 2.073, 10.524], [4.995, 1.237, 6.692], [9.597, 8.398, 8.515], [3.162, 4.442, 8.756], [3.12, 7.67, 7.229], [1.366, 6.71, 5.483], [5.876, 4.248, 10.058], [6.576, 4.769, 17.597], [1.862, 9.743, 23.695], [1.863, 6.245, 23.7], [0.238, 2.852, 20.142], [4.532, 0.833, 19.468], [1.86, 2.743, 23.696], [6.94, 9.64, 18.21], [3.051, 6.565, 18.717], [1.602, 10.408, 18.288], [9.577, 1.925, 12.464], [9.587, 5.531, 17.486], [5.462, 6.073, 20.094], [3.352, 9.497, 18.949], [4.267, 4.496, 21.686], [8.284, 3.079, 19.228], [9.517, 4.501, 21.685], [3.013, 7.994, 23.271], [5.617, 9.601, 20.036], [8.572, 8.195, 17.797], [9.52, 7.993, 21.686], [9.465, 8.473, 14.674], [3.009, 0.994, 23.268], [6.788, 0.996, 21.882], [1.278, 6.522, 17.893], [0.427, 9.743, 22.166], [5.678, 6.245, 22.17], [4.498, 7.812, 19.398], [9.623, 8.27, 19.556], [9.514, 1.0, 21.683], [1.542, 4.496, 21.881], [9.553, 9.747, 23.634], [9.551, 2.748, 23.636], [3.09, 3.435, 15.547], [9.555, 6.245, 23.642], [2.849, 1.539, 18.795], [5.94, 7.808, 18.0], [9.056, 9.995, 15.992], [9.821, 4.538, 19.354], [6.792, 4.496, 21.88], [2.687, 9.073, 14.337], [5.796, 0.794, 17.992], [1.186, 4.398, 18.097], [4.263, 0.995, 21.686], [7.114, 6.245, 23.699], [4.304, 9.746, 23.644], [0.332, 9.94, 20.016], [6.644, 4.496, 19.527], [8.259, 0.996, 23.268], [8.487, 0.504, 17.74], [4.304, 6.243, 23.639], [8.263, 7.994, 23.27], [1.547, 7.994, 21.88], [3.01, 4.493, 23.27], [7.111, 2.747, 23.697], [6.794, 7.994, 21.882], [5.674, 2.746, 22.17], [7.113, 9.744, 23.696], [9.4, 1.189, 19.494], [1.269, 0.89, 14.056], [5.675, 9.744, 22.171], [8.15, 5.845, 19.541], [8.286, 9.77, 19.833], [0.424, 2.746, 22.167], [5.88, 2.464, 15.088], [8.261, 4.496, 23.269], [1.538, 0.994, 21.879], [1.38, 4.084, 16.046], [0.426, 6.246, 22.17], [5.401, 2.811, 19.998], [7.781, 6.386, 17.23], [4.269, 8.001, 21.689], [4.301, 2.745, 23.638], [1.517, 6.075, 15.935], [10.339, 1.868, 14.054], [7.141, 9.639, 16.063], [0.291, 6.329, 19.925], [0.26, 1.338, 18.127], [1.115, 7.427, 13.86], [7.355, 2.436, 16.773], [0.063, 3.417, 14.825], [7.023, 8.111, 13.387], [4.595, 8.599, 11.914], [4.192, 2.24, 14.904], [7.132, 2.701, 13.095], [0.643, 8.378, 18.152], [2.944, 3.896, 19.647], [5.206, 9.557, 14.232], [3.566, 0.687, 15.474], [6.833, 8.648, 11.13]]}, "structure_after_r2SCAN": {"cell_angstrom": [10.5, 10.5, 29.0], "elements": "O Si O Si O O O Si Si Si Si O O O O O O O Si O O O O O O O O Si Si O O O Si Si Si Si O O O O O Si O Si Si O O Si O O O Si Si Si O O Si O O O O O O O O O O Si Si O O Si O O O O Hf O Hf O Hf O O O O O O O Hf O O O O Hf O Hf Hf Hf Hf Hf O O O O O O O O Hf Hf O O O O O O O O Hf Hf O O Hf O Hf O O Hf O Hf O Hf O O Hf O Hf O Hf Hf O Hf O O O Al O O O Sr Sr O O O Al Sr O Sr Sr O Sr", "tags": "11100011011101111000110011011101001011001111000111100000000100000100000112211211111112122112122122112222121111211122211212222222211211212212112211111111111111111", "positions_angstrom": [[8.471, 4.384, 12.073], [3.984, 2.822, 11.911], [6.486, 2.781, 9.602], [8.991, 2.382, 6.404], [5.299, 9.043, 7.303], [9.316, 6.219, 5.318], [10.12, 9.924, 11.707], [9.036, 0.675, 11.578], [4.609, 7.704, 7.886], [2.112, 4.987, 11.374], [8.593, 7.426, 13.94], [1.703, 0.222, 10.347], [9.418, 9.768, 7.665], [9.316, 1.178, 14.8], [6.985, 5.418, 9.757], [2.068, 8.442, 11.315], [4.537, 4.945, 9.475], [3.86, 3.095, 8.191], [1.38, 1.75, 6.763], [6.755, 5.609, 5.31], [2.774, 3.837, 12.28], [4.29, 7.746, 9.496], [10.026, 8.776, 5.317], [5.055, 3.831, 6.051], [5.348, 3.763, 11.564], [8.675, 1.085, 9.992], [8.08, 2.36, 7.758], [3.602, 7.789, 11.047], [9.519, 5.46, 11.667], [9.251, 6.876, 12.478], [10.437, 7.407, 7.515], [8.447, 6.313, 15.122], [5.292, 5.45, 5.984], [2.692, 6.386, 6.335], [2.756, 1.06, 9.49], [8.342, 5.941, 8.944], [3.116, 6.264, 11.482], [9.535, 5.72, 10.0], [0.071, 2.704, 6.676], [8.96, 0.892, 5.699], [1.984, 4.455, 9.838], [2.353, 10.354, 14.816], [0.662, 5.334, 11.97], [0.891, 9.447, 10.825], [9.948, 10.167, 6.167], [8.339, 5.241, 7.503], [8.464, 3.611, 5.485], [7.484, 1.616, 9.04], [7.596, 0.261, 12.157], [4.375, 1.936, 13.16], [1.322, 9.97, 16.067], [4.161, 2.634, 6.669], [5.199, 0.071, 7.818], [8.218, 5.172, 5.884], [0.951, 0.298, 6.164], [2.693, 2.35, 5.997], [10.4, 7.28, 5.885], [2.547, 5.174, 7.428], [3.906, 0.121, 8.796], [0.074, 8.586, 9.727], [8.208, 7.57, 8.784], [5.4, 6.366, 7.351], [3.919, 6.022, 5.3], [6.625, 0.3, 8.525], [1.715, 1.569, 8.326], [3.512, 2.032, 10.555], [4.995, 1.237, 6.692], [9.597, 8.398, 8.515], [3.162, 4.442, 8.756], [3.12, 7.67, 7.229], [1.366, 6.71, 5.483], [5.892, 4.237, 10.073], [7.097, 4.638, 17.47], [2.567, 9.652, 23.512], [2.568, 6.154, 23.517], [0.924, 2.736, 19.965], [5.208, 0.691, 19.298], [2.565, 2.652, 23.513], [7.667, 9.504, 18.051], [3.895, 6.396, 18.537], [2.278, 10.366, 18.004], [9.75, 1.924, 12.274], [10.004, 4.83, 17.137], [6.204, 6.001, 19.936], [4.059, 9.394, 18.696], [4.972, 4.404, 21.503], [8.923, 2.912, 19.123], [10.222, 4.41, 21.502], [3.718, 7.903, 23.088], [6.329, 9.49, 19.868], [9.33, 7.94, 17.654], [10.225, 7.902, 21.503], [9.823, 8.421, 14.415], [3.714, 0.902, 23.085], [7.493, 0.905, 21.7], [2.124, 6.465, 17.844], [1.132, 9.652, 21.983], [6.383, 6.154, 21.987], [5.25, 7.731, 19.249], [10.391, 8.213, 19.351], [10.219, 0.909, 21.5], [2.247, 4.404, 21.698], [10.258, 9.656, 23.451], [10.256, 2.657, 23.453], [3.258, 3.333, 15.632], [10.26, 6.154, 23.459], [3.539, 1.425, 18.627], [6.663, 7.681, 17.856], [9.632, 10.007, 15.72], [10.469, 4.384, 19.157], [7.497, 4.405, 21.697], [2.969, 9.014, 14.2], [6.493, 0.644, 17.848], [1.802, 4.417, 18.058], [4.968, 0.904, 21.503], [7.819, 6.154, 23.516], [5.009, 9.655, 23.461], [1.079, 9.941, 19.774], [7.29, 4.352, 19.383], [8.964, 0.904, 23.085], [9.202, 0.396, 17.53], [5.009, 6.152, 23.456], [8.968, 7.903, 23.087], [2.252, 7.903, 21.697], [3.715, 4.402, 23.087], [7.816, 2.656, 23.514], [7.499, 7.902, 21.699], [6.379, 2.655, 21.987], [7.818, 9.653, 23.513], [10.125, 1.101, 19.296], [1.483, 0.796, 13.83], [6.38, 9.653, 21.988], [8.83, 5.682, 19.278], [9.03, 9.676, 19.648], [1.129, 2.654, 21.984], [6.068, 2.148, 15.14], [8.966, 4.404, 23.086], [2.243, 0.903, 21.696], [1.512, 4.059, 15.998], [1.131, 6.155, 21.987], [6.071, 2.684, 19.81], [8.438, 6.144, 17.106], [4.974, 7.91, 21.506], [5.006, 2.654, 23.455], [1.924, 6.017, 15.875], [10.618, 1.899, 13.809], [7.725, 9.501, 15.978], [0.936, 6.274, 19.675], [0.983, 1.338, 17.886], [1.438, 7.284, 13.814], [7.845, 2.317, 16.64], [0.396, 3.434, 14.545], [7.199, 8.06, 13.512], [4.733, 8.435, 11.926], [4.352, 2.141, 14.989], [7.224, 2.631, 13.083], [1.479, 8.307, 18.019], [3.633, 3.736, 19.442], [5.59, 9.591, 14.424], [3.629, 0.596, 15.559], [6.989, 8.512, 11.256]]}, "run_times": ["melt and quench of 2 cells with the learned potential PET-MAD, 64 runs (161 atoms): 2,512 to 5,317 s each on 4 vCPUs (AMD EPYC, Intel Xeon).", "r²SCAN relaxation, 128 runs (161 atoms): 124 to 1,238 s each on 16 vCPUs (AMD EPYC, Intel Xeon).", "HSE06 single point, 4 runs (161 atoms): 548 to 778 s each on 16 vCPUs (AMD EPYC, Intel Xeon)."]}